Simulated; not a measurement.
{"formula": "HfGe2", "space_group": "Cmcm", "property": "relaxed structure and formation energy", "method": {"name": "r²SCAN", "program": "dft", "known_error": "On alloys and other crystals with few anions or none in our tests, it missed measured formation enthalpies by 0.05 eV per atom and volumes by 1.5% on average."}, "notes": ["A learned potential took the relaxation's first steps, and DFT finished it. No distortion of lower symmetry was looked for, except any that an order of spins or orbitals brings, so the crystal may be unstable against one.", "The values with spin–orbit coupling rest on a further run, with no atom moved. All the others leave it out.", "The hull is built from a list of measured and predicted phases of these elements, in the same method. Most of those were relaxed by a learned potential and then loosely by DFT, which in a few left the potential's cell as it was.", "In our tests the cohesive energies of 22 transition metals missed by 0.4 eV per atom on average, and a compound carries its elements' errors in proportion.", "The states at the Fermi level are averaged over about 0.1 eV.", "A label such as Ge1 counts that element's sites, in the structure's order.", "The formation energy is relative to hcp Hf and diamond Ge."], "structure": {"cell": {"a": 3.788, "b": 15.047, "c": 3.746}, "sites": [["Hf", "4c", 0, 0.1065, 0.25], ["Ge", "4c", 0, 0.4409, 0.25], ["Ge", "4c", 0, 0.7498, 0.25]], "relaxed_in": "r²SCAN", "before_relaxation": {"source": "a measured one from the Crystallography Open Database", "space_group": "Cmcm", "cell": {"a": 3.815, "b": 15.004, "c": 3.78}, "sites": [["Hf", "4c", 0, 0.106, 0.25], ["Ge", "4c", 0, 0.441, 0.25], ["Ge", "4c", 0, 0.75, 0.25]]}}, "values": {"formation_energy_eV_per_atom": -0.48, "energy_above_hull_meV_per_atom": 0, "cohesive_energy_eV_per_atom": 5.19, "band_gap_eV": 0.0, "states_at_fermi_level_per_eV_per_atom": 0.26, "unenhanced_sommerfeld_coefficient_mJ_per_K2_per_mol_of_atoms": 0.61, "density_g_per_cm3": 10.07, "volume_Å3_per_atom": 17.79, "magnetic_order": "none", "formation_energy_with_spin_orbit_eV_per_atom": -0.479, "band_gap_with_spin_orbit_eV": 0.0, "states_at_fermi_level_with_spin_orbit_per_eV_per_atom": 0.25, "dimensions_of_bonding": 3, "is_polar": false, "nearest_neighbours_Å": {"Ge–Ge": 2.58, "Hf–Ge": 2.76}, "neighbours": {"Hf": "10 Ge at 2.76 to 3.13 Å and 6 Hf (2 at 3.71, 2 at 3.75 and 2 at 3.79 Å)", "Ge1": "2 Ge at 2.58 Å and 6 Hf (4 at 2.76 and 2 at 3.13 Å)", "Ge2": "4 Ge at 2.66 Å and 4 Hf (2 at 2.86 and 2 at 2.87 Å)"}, "lowest_mixture_of_other_formulas": [{"formula": "HfGe", "space_group": "Pnma", "share_of_atoms": 0.667, "formation_energy_eV_per_atom": -0.69, "structure_is_by_analogy": true}, {"formula": "Ge", "share_of_atoms": 0.333}], "energy_above_that_mixture_meV_per_atom": -20}, "measured": ["Measured at an unlisted temperature: a = 3.815 Å, b = 15.004 Å and c = 3.780 Å (Smith and Bailey, Acta Crystallographica 10, 341, 1957; COD 2310673). The relaxed volume is 1.3% smaller. In the measured cell, the relaxed fractional coordinates put every atom within 0.01 Å of its measured place.", "Measured: band gap 0 eV (a metal, no gap).", "Measured: volume 18.03 Å³/atom (diffraction)."], "notes_on_the_results": {"notes": ["Learned potentials relaxed some other structures of this formula and put them higher, and DFT didn't calculate them. The nearest are in space groups Fddd and P6_222, and are estimated to lie about 60 and 70 meV per atom higher.", "The relaxed crystal is itself among the listed phases, one from the Materials Project, and the Materials Project or the COD lists a sample in its space group.", "No lower state came from starting with parallel spins.", "Its electrons could fill whole bands, but these overlap the next by at least 0.77 eV."]}, "run_times": {"relaxation_and_ground_state": ["r²SCAN single point, 5 runs (6 atoms): from 5 s (320 k-points, light settings) to 51 s (320 k-points, spin-polarised, light settings) on 4 vCPUs, summing to 2.0 min.", "r²SCAN relaxation (6 atoms, 384 k-points, 6 steps): 63 s on 4 vCPUs (Intel Xeon).", "r²SCAN relaxation (6 atoms, 800 k-points, 4 steps): 39 s on 16 vCPUs (Intel Xeon).", "r²SCAN single point with band energies (6 atoms, 448 k-points, bands at 330 k-points): 15 s on 16 vCPUs (AMD EPYC).", "r²SCAN single point with density of states (6 atoms, 160 k-points, 1,280-point k-mesh for the density of states): 24 s on 4 vCPUs (Intel Xeon).", "r²SCAN+SOC single point with density of states (6 atoms, 160 k-points, 1,280-point k-mesh for the density of states): 97 s on 16 vCPUs (AMD EPYC).", "Together these used 54 vCPU-minutes."]}}